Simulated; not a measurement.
{"fragment": "NiCl", "formula": "NiCl", "covered_by": "O*, 10 in the cell, or 9.6 a nm²", "face": "δ-Ni₂Si(100)", "about": "Part of a network of reactions for the thermal atomic layer deposition of Ni2Si on itself. The slab was cut from the crystal at rev-vdW-DF2's lattice (a = 5.016, b = 3.715, c = 7.040 Å), and is 6.9 Å thick, with its lowest 44% of atoms held and Ni outermost. In rev-vdW-DF2 it had the lowest surface energy, by only 1 to 3%, of 57 endings of 9 low-index faces that aren't polar, each in its smallest cell, at chemical potentials midway between those of the film's equilibria with its two neighbouring solids. In rev-vdW-DF2's tests of this slab with Cl, CO and an adatom, a finer k-mesh than the energies' moved an energy of adsorption by up to 0.007 eV (0.5%), a wider cell (where the site was the same) by 0.009 eV (0.7%), and more held layers by 0.07 eV (5.0%), where the percentages are of those energies' mean size. The film is taken to be this form of the crystal, though it may grow in another, or be amorphous.", "method": "Plane-wave PAW DFT in our DFT code. rev-vdW-DF2 made the structures and vibrations, from starts that learned potentials proposed, and r²SCAN+rVV10, optB88-vdW and RPBE are single points on those structures. optB88-vdW is close kin to rev-vdW-DF2, so their agreement shows little. RPBE has no dispersion, so it binds large fragments too weakly, to the slab and to each other. A star marks what is adsorbed. Energies are electronic, with no zero-point energy unless they say so. PET-MAD ran with D3 dispersion. The slab is Ni48Si24, with its lowest 32 atoms held, in a cell of 1.05 nm² by 22.5 Å, with a dipole correction. Its k-mesh is 2×2 shifted for structures and 3×3 for energies, which are extrapolated from a Gaussian smearing of 0.2 eV. Each energy had a search for lower electronic states. rev-vdW-DF2's also tested for a magnet, and the other methods have spin only where it found one. In a bond or a structure the slab's atoms are marked (s) and the layer's (l), and z is from the slab's highest atom under the layer alone. Atoms count as bonded within 1.22 times the sum of their covalent radii plus 0.1 Å, and hollows of different stacking aren't told apart. Wavenumbers are with the slab held still, so by the reduced mass the stretch of a bond to one of its atoms is too low, by up to about half where that atom is much the lighter. The layer is held still too, so the stretch of a heavy atom's bond to one of its light atoms can be several times too low. The layer's copies are spectators, and whatever the equation names is added to them. Every structure has that same count, which stay whole on the slab but are arranged anew, and its energy is taken against the layer alone, as its own search arranged it, which needn't be the lowest way. What is added can squeeze the spectators into the rest of a small cell, which can cost more than on a wide face at this coverage. Only a metal atom that is added, bare or in a complex, may bond to spectators, and not if one of its ligands is their like. Any other bond to one counts as another species, and so as another step. Whether such a layer would form, or last at a process's temperature, isn't tested here.", "the_layer_alone_in_rev-vdW-DF2": {"copies_by_their_bonds": {"O to 2 Ni and 1 Si": 6, "O to 2 Si": 2, "O to 1 Ni and 1 Si": 2}, "copies_under_a_slab_atom": 1, "it_rebuilds_the_face": "It moves atoms of the slab by up to about 1.6 Å."}, "known_errors": ["Against 9 binding energies of H, O and small molecules on Ru, Rh and Ir, derived from measurements, the mean absolute error was 0.33 eV (29% of the mean size) in rev-vdW-DF2, 0.49 (43%) in r²SCAN+rVV10, 0.33 (29%) in optB88-vdW and 0.29 (25%) in RPBE. In rev-vdW-DF2, all of them were too strong. RPBE's error is mostly that of NH₃ and two alkanes, which it binds too weakly or not at all. In rev-vdW-DF2, 7 differences between them of over 0.2 eV (0.61 on average) were 25% off, and 100% had the right sign. So rev-vdW-DF2 missed our pass mark (0.2 eV and 25%, with differences under 50% off and 85% right in sign). Trends between faces are barely tested. No measured case had a halogen, a precursor or a large ligand, or was on Mo or a compound.", "In all 26 whole reactions that were checked against tabulated enthalpies (of metal halides, carbonyls and RuO₄), all four methods put the way from the gaseous precursor to the film too far uphill, by a mean 1.6 to 1.9 eV a molecule (47% to 57% of the mean size). Their spread doesn't show this error, and how it's shared among the steps is unknown.", "That check is of clean faces. Among spectators only two values were checked, water's binding among O on Ru and CO's barrier to burning among O on Rh (with 0.44 of a layer, against the measured 0.5), and the mean absolute error was 0.18 eV (20% of the mean size) in rev-vdW-DF2, 0.33 (37%) in r²SCAN+rVV10, 0.18 (21%) in optB88-vdW and 0.27 (30%) in RPBE. These are too few for a pass.", "A lower arrangement may exist. A fragment that is no step's reactant has seldom had such a start.", "Of 161 random states and tops on covered faces, a search twice as long from another seed found one lower by over 0.1 eV for 29 (18%), by 1.12 eV at most, and only a higher one for 25. It found one for 1 of the 2 that had none.", "In 14 random cases with no spin in the narrower cells, VASP's r²SCAN+rVV10 gave the saddles' heights over their two ends within 0.008 eV of this program's on average (1.0% of their mean size), and 0.04 eV at worst."], "search": "The learned potential PET-MAD relaxed 120 starts, and then 64 changes to the lowest. Some were set aside, as it broke up (3 starts); one of the slab's atoms left its site (2 starts). Another learned potential relaxed the lowest again. DFT relaxed 2 of the proposed structures.", "reaction": "Ni(solid) + HCl(g) → NiCl* + 0.5 H2(g)", "its_energy_eV": {"covered": {"rev-vdW-DF2": -1.06, "r²SCAN+rVV10": -1.26, "optB88-vdW": -1.09, "RPBE": -0.36, "range": "0.90 eV, 95% of their mean size (0.20 eV without RPBE)", "signs": "agree"}, "clean": {"rev-vdW-DF2": -1.35, "r²SCAN+rVV10": -1.45, "optB88-vdW": -1.34, "RPBE": -1.02}}, "rise_from_the_clean_face_eV": {"rev-vdW-DF2": 0.28, "r²SCAN+rVV10": 0.19, "optB88-vdW": 0.25, "RPBE": 0.66, "range": "0.47 eV, 136% of their mean size (0.09 eV without RPBE)", "signs": "agree"}, "in_rev-vdW-DF2": {"bonded": "Ni to 4 Ni and 1 Si; Cl to 2 Ni; Ni to a spectator's O (×2)", "bonded_on_the_clean_face": "Ni to 2 Ni and 2 Si; Cl to 2 Ni", "bonds_to_the_slab_Å": {"Ni1–Ni(s)": [2.52, 2.53, 2.59, 2.64], "Ni1–Si(s)": [2.75], "Cl2–Ni(s)": [2.32, 2.59]}, "own_bonds_Å": {"Ni1–Cl2": 2.2}, "bader_charge_e": 0.2, "bader_charges_e": {"Ni1": 0.6, "Cl2": -0.4}, "work_function_eV": {"the_layer_alone": 6.43, "with_it": 6.3}, "wavenumbers_cm-1": "94 135 165 182 213 330", "to_the_nearest_spectators_Å": ["Ni1–O(l) 1.87", "Ni1–O(l) 2.07", "Cl2–O(l) 3.20"], "structure_Å": "Ni1 0.00 0.00 -0.35; Cl2 -1.86 -0.61 0.66; Ni(s) -0.21 -0.45 -2.82; Ni(s) 1.42 1.28 -2.16; Si(s) 2.35 -1.32 -0.89; Ni(s) 0.42 -2.30 -1.46; Ni(s) -2.25 0.16 -1.50; Ni(s) -3.79 -1.67 -0.71; O(l) 1.85 0.25 -0.45; O(l) -0.23 2.03 0.03; O(l) -4.57 -2.31 0.83"}, "notes_on_the_results": {"doubts": ["NiCl*, with the layer, moves an atom of the slab by about 1.84 Å, so it doesn't simply lie on the face as that was cut."]}, "run_times": ["a search for a fragment's layers with the learned potential PET-MAD (92 atoms): 3,345 s on 16 vCPUs (AMD EPYC).", "anneals by molecular dynamics, and relaxations with a learned potential, and not DFT (82 atoms): 93 s on one shared H100.", "relaxations with a learned potential, and not DFT, 2 runs (82 to 84 atoms): 2 s each on one shared H100.", "rev-vdW-DF2 relaxation of a slab in our DFT code, 7 runs (82 to 84 atoms): 83 to 448 s each on 16 vCPUs (AMD EPYC, Intel Xeon).", "rev-vdW-DF2 single point on a slab in our DFT code, with a search for lower electronic states, 5 runs (82 to 84 atoms): 41 to 819 s each on 16 vCPUs (AMD EPYC, Intel Xeon).", "a search for a fragment's poses with the learned potential PET-MAD (74 atoms): 105 s on 16 vCPUs (AMD EPYC).", "a search for a fragment's poses among spectators with the learned potential PET-MAD (84 atoms): 888 s on 16 vCPUs (Intel Xeon).", "r²SCAN+rVV10 single point on a slab in our DFT code, with a search for lower electronic states, 3 runs (82 to 84 atoms): 137 to 257 s each on 16 vCPUs (AMD EPYC, Intel Xeon).", "optB88-vdW single point on a slab in our DFT code, with a search for lower electronic states, 3 runs (82 to 84 atoms): 39 to 162 s each on 16 vCPUs (AMD EPYC, Intel Xeon).", "RPBE single point on a slab in our DFT code, with a search for lower electronic states, 3 runs (82 to 84 atoms): 31 to 50 s each on 16 vCPUs (AMD EPYC).", "rev-vdW-DF2 force constants of an adsorbate by finite differences in our DFT code (84 atoms): 198 s on 16 vCPUs (Intel Xeon)."]}